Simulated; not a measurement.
{"material": "TaB on InAlP₂(001)", "family": "metallic compounds on III–V and II–VI semiconductors", "design": {"semiconductor": "InAlP2", "face": "(001)", "contact": "TaB"}, "name": "TaB on InAlP₂(001)", "semiconductor": "InAlP2", "semiconductor_face": "(001)", "contact": "TaB", "contact_structure": "relaxed from COD 2310099", "contact_space_group": "Cmcm", "spin": "none, so any magnetic order is left out", "terminating_element": null, "segregated_element": null, "method": "Periodic cells of alternating semiconductor and contact, each with two interfaces and its own orientation of the contact, which takes the strain. The learned potential PET-MAD chose each cell's endings and arrangement. Our DFT code then relaxed all but the semiconductor's middle in r²SCAN (PAW, 480 eV). A barrier joins r²SCAN's Fermi level to the bulk's HSE06 band edges through the electrostatic potential in that middle, with spin–orbit coupling in the valence edge. It and the interface energy are means of the cell's two interfaces. The interface energy is against the bulk semiconductor and the strained contact, whose strain energy is the learned potential's, at the chemical potentials given, which are in the middle of any range that is left free, and against the pure element for any added atoms. That with no reservoir has each cell at the potentials that favour it least, of those that the two crystals allow with the difference between the two mixed elements held as given. A relaxation has settled once its forces are under 0.12 eV/Å and the next step promises under 0.03 eV, or once they are under 0.35 eV/Å and two steps have gained under 0.03 eV.", "check_against_measurements": {"summary": "This method failed its comparison with measurements on such contacts. Against 47 published barriers of cleanly laid contacts on III–V crystals, nearly all pure metals and two on an antimony-covered face, it was 0.30 eV off (root mean square), and 0.19 eV too low on average. The difference between two contacts on one crystal was 0.22 eV off, which is worse than the 0.17 eV of predicting none, though the difference between two semiconductors under one metal did beat that. These compounds, the ordered alloys and interface energies are unchecked. So these values are this method's, and aren't known to be a real contact's.", "properties": {}}, "notes": ["with one cell, the barrier is that of the arrangement found, and another search could give a different one", "every interface is clean and at 0 K; the search lets the outer 3 to 4 Å of each crystal mix, which for a reactive metal can take up most or all of the contact, as that may be only 11 Å thick", "the search is short and can miss the lowest arrangement, and the barriers have no image lowering or band bending", "the k-mesh is shifted to leave out the zone's centre, so states at a band's very edge aren't sampled; a negative barrier means that the Fermi level lies in the band, and its size is rough", "VASP supplied the band edges' small steps from the k-mesh to the true extrema, and the spin–orbit shift", "the two mixed elements' chemical potentials differ as the energies of formation of InP and AlP do, or as nearly as the contact allows", "InAlP₂ is an ordered crystal, which stands for the alloy with equal parts"], "caution": "Some of these results are doubtful; see the notes after them.", "electron_barrier_eV": 1.24, "hole_barrier_eV": 1.0, "hse06_band_gap_eV": 2.23, "interface_energy_J_per_m2": 1.6, "interface_energy_with_no_reservoir_J_per_m2": 1.89, "values_are": "means over the cells", "cells_without_a_result": 0, "barrier_standard_error_eV": 0.14, "barrier_standard_error_is": "from the 0.14 eV by which such a contact's cells usually scatter", "chemical_potentials_against_the_elements_eV": {"In": -0.36, "Al": -1.1, "P": -0.36, "Ta": -0.88, "B": -0.88}, "cells": [{"contact_face": "(010)", "contact_strains_percent": [0.5, -3.2], "area_angstrom2": 80.5, "formula": "Al20B48In20P48Ta48", "electron_barrier_eV": 1.24, "hole_barrier_eV": 1.0, "interface_energy_J_per_m2": 1.6, "k_mesh": [4, 4, 1], "largest_force_eV_per_angstrom": 0.071, "relaxation_settled": true, "thickest_mixed_layer_angstrom": 0.0, "contact_atoms": 96, "contact_atoms_over_3.6_angstrom_from_the_semiconductors": 53, "structure_from_the_learned_potential": {"lattice_angstrom": [[4.012, 8.024, 0.0], [-8.024, 4.012, 0.0], [4.51, 1.481, 37.801]], "species": ["Ta", "Ta", "Ta", "Ta", "Ta", "Ta", "Ta", "Ta", "B", "B", "B", "B", "B", "B", "B", "B", "B", "B", "B", "B", "B", "B", "B", "B", "Ta", "Ta", "Ta", "Ta", "Ta", "Ta", "Ta", "Ta", "P", "P", "P", "P", "P", "P", "P", "In", "In", "In", "In", "In", "P", "P", "P", "P", "P", "Al", "Al", "Al", "Al", "Al", "P", "P", "P", "P", "P", "In", "In", "In", "In", "In", "P", "P", "P", "P", "P", "Al", "Al", "Al", "Al", "Al", "P", "P", "P", "P", "P", "In", "In", "In", "In", "In", "P", "P", "P", "P", "P", "Al", "Al", "Al", "Al", "Al", "P", "P", "P", "P", "P", "In", "In", "In", "In", "In", "P", "P", "P", "P", "P", "Al", "Al", "Al", "Al", "Al", "P", "P", "P", "P", "P", "P", "Ta", "Ta", "Ta", "Ta", "Ta", "Ta", "Ta", "Ta", "B", "B", "B", "B", "B", "B", "B", "B", "B", "B", "B", "B", "B", "B", "B", "B", "Ta", "Ta", "Ta", "Ta", "Ta", "Ta", "Ta", "Ta", "Ta", "Ta", "Ta", "Ta", "Ta", "Ta", "Ta", "Ta", "B", "B", "B", "B", "B", "B", "B", "B", "B", "B", "B", "B", "B", "B", "B", "B", "Ta", "Ta", "Ta", "Ta", "Ta", "Ta", "Ta", "Ta"], "cartesian_positions_angstrom": [[-2.51, 5.519, -15.892], [-1.494, 2.516, -15.891], [-3.511, 8.528, -15.886], [3.518, 7.532, -15.886], [-0.497, 9.53, -15.882], [0.505, 6.528, -15.882], [-5.511, 4.512, -15.876], [1.507, 3.523, -15.876], [-3.505, 3.51, -15.133], [-0.497, 4.525, -15.132], [-2.502, 10.529, -15.122], [2.511, 5.53, -15.121], [-1.507, 7.521, -15.114], [1.516, 8.536, -15.114], [0.51, 1.524, -15.11], [-4.513, 6.51, -15.11], [-2.001, 4.018, -14.225], [-4.008, 10.035, -14.178], [-3.026, 7.009, -14.182], [0.004, 8.028, -14.181], [-0.977, 1.026, -14.18], [-6.013, 6.023, -14.148], [1.004, 5.06, -14.146], [-5.008, 2.974, -14.146], [-1.031, 6.022, -13.335], [-2.971, 2.012, -13.336], [-2.017, 8.996, -13.302], [-6.969, 4.025, -13.3], [-5.056, 8.022, -13.3], [2.03, 7.064, -13.298], [-4.033, 4.947, -13.272], [0.032, 3.087, -13.27], [-4.006, 10.034, -12.132], [0.002, 8.03, -12.106], [-0.935, 1.055, -12.041], [-3.069, 6.978, -12.044], [-1.999, 4.018, -11.955], [1.481, 3.825, -11.267], [-5.48, 4.215, -11.268], [1.879, 6.11, -10.108], [-1.884, 9.971, -10.089], [-1.954, 2.219, -9.807], [-2.055, 5.812, -9.806], [-6.019, 6.025, -9.673], [-4.014, 10.036, -8.486], [0.017, 6.064, -8.306], [-0.012, 9.996, -8.302], [-0.009, 2.005, -8.171], [-4.0, 6.029, -8.172], [-4.033, 11.964, -7.03], [-3.984, 8.108, -7.032], [0.003, 8.029, -6.983], [0.025, 4.056, -6.973], [-4.028, 3.981, -6.969], [-6.045, 3.994, -5.702], [2.041, 4.03, -5.703], [2.009, 8.004, -5.697], [-2.0, 4.012, -5.694], [-2.002, 8.043, -5.697], [-2.006, 10.03, -4.14], [-6.018, 6.018, -4.14], [2.006, 6.018, -4.14], [-2.006, 2.006, -4.14], [-2.006, 6.018, -4.14], [0.0, 10.03, -2.588], [-4.012, 6.018, -2.588], [-4.012, 10.03, -2.588], [0.0, 2.006, -2.588], [0.0, 6.018, -2.588], [-4.012, 4.012, -1.294], [-4.012, 8.024, -1.294], [0.0, 0.0, -1.294], [0.0, 4.012, -1.294], [0.0, 8.024, -1.294], [-6.018, 4.012, 0.0], [2.006, 4.012, 0.0], [2.006, 8.024, 0.0], [-2.006, 4.012, 0.0], [-2.006, 8.024, 0.0], [-2.006, 10.03, 1.552], [-6.018, 6.018, 1.552], [2.006, 6.018, 1.552], [-2.006, 2.006, 1.552], [-2.006, 6.018, 1.552], [0.0, 10.03, 3.104], [-4.012, 6.018, 3.104], [-4.012, 10.03, 3.104], [0.0, 2.006, 3.104], [0.0, 6.018, 3.104], [-4.012, 4.012, 4.398], [-4.012, 8.024, 4.398], [0.0, 0.0, 4.398], [0.0, 4.012, 4.398], [0.0, 8.024, 4.398], [-6.041, 4.04, 5.691], [2.03, 3.969, 5.69], [2.033, 7.984, 5.71], [-2.006, 4.006, 5.675], [-2.033, 8.051, 5.71], [-2.118, 6.015, 7.223], [-1.897, 1.998, 7.224], [2.14, 5.951, 7.259], [-2.145, 10.082, 7.261], [-6.02, 6.011, 7.301], [0.009, 5.938, 8.58], [-4.025, 2.059, 8.582], [-4.059, 6.036, 8.919], [0.045, 1.962, 8.921], [-4.013, 10.016, 9.031], [-0.002, 8.009, 9.705], [-0.163, 4.076, 10.024], [-3.855, 3.923, 10.025], [3.895, 8.034, 10.452], [-3.899, 7.984, 10.456], [-1.7, 7.521, 11.117], [1.698, 8.485, 11.12], [-2.011, 3.991, 11.594], [1.126, 5.086, 11.859], [-5.137, 2.895, 11.863], [-6.018, 5.995, 11.934], [-1.072, 6.001, 13.08], [-2.94, 1.983, 13.08], [-2.038, 8.946, 13.133], [2.035, 7.06, 13.133], [-0.016, 3.03, 13.144], [-3.994, 4.951, 13.144], [-5.011, 8.008, 13.152], [-7.025, 3.984, 13.154], [-4.012, 10.008, 13.95], [-0.001, 8.002, 13.96], [-0.971, 1.007, 13.977], [-3.043, 6.973, 13.978], [0.987, 5.016, 13.991], [-4.999, 2.964, 13.992], [-6.018, 5.996, 13.994], [-2.007, 3.99, 14.062], [1.509, 8.518, 14.939], [-1.512, 7.488, 14.94], [2.509, 5.503, 14.945], [-2.512, 10.502, 14.947], [0.501, 1.493, 14.948], [-0.504, 4.504, 14.948], [-4.516, 6.489, 14.948], [-3.511, 3.479, 14.951], [-0.497, 9.5, 15.697], [0.496, 6.507, 15.696], [1.5, 3.499, 15.701], [-5.513, 4.485, 15.702], [3.508, 7.504, 15.712], [-3.509, 8.504, 15.712], [-1.506, 2.489, 15.72], [-2.508, 5.494, 15.721], [-0.501, 4.495, 17.549], [0.503, 1.486, 17.543], [-4.516, 6.499, 17.543], [-3.512, 3.489, 17.55], [1.503, 8.505, 17.546], [2.506, 5.498, 17.542], [-2.507, 10.511, 17.542], [-1.505, 7.503, 17.546], [-1.504, 2.488, 18.299], [3.51, 7.504, 18.293], [-5.516, 4.493, 18.296], [-0.503, 9.508, 18.295], [0.501, 6.5, 18.294], [1.504, 3.491, 18.294], [-3.51, 8.505, 18.294], [-2.508, 5.496, 18.298], [-0.0, 2.989, 19.334], [-7.02, 3.993, 19.332], [-4.012, 4.996, 19.335], [-3.009, 1.986, 19.336], [2.006, 7.002, 19.331], [-5.015, 8.005, 19.33], [-2.005, 9.009, 19.333], [-1.004, 5.998, 19.335], [-1.003, 0.983, 20.084], [-4.01, 10.013, 20.077], [-5.014, 2.991, 20.084], [-0.003, 8.004, 20.082], [1.003, 4.994, 20.078], [-6.016, 6.0, 20.084], [-3.005, 7.003, 20.081], [-2.006, 3.992, 20.085]]}, "structure_relaxed_in_r2scan": {"lattice_angstrom": [[4.012, 8.024, 0.0], [-8.024, 4.012, 0.0], [4.51, 1.48, 37.835]], "species": ["Ta", "Ta", "Ta", "Ta", "Ta", "Ta", "Ta", "Ta", "B", "B", "B", "B", "B", "B", "B", "B", "B", "B", "B", "B", "B", "B", "B", "B", "Ta", "Ta", "Ta", "Ta", "Ta", "Ta", "Ta", "Ta", "P", "P", "P", "P", "P", "P", "P", "In", "In", "In", "In", "In", "P", "P", "P", "P", "P", "Al", "Al", "Al", "Al", "Al", "P", "P", "P", "P", "P", "In", "In", "In", "In", "In", "P", "P", "P", "P", "P", "Al", "Al", "Al", "Al", "Al", "P", "P", "P", "P", "P", "In", "In", "In", "In", "In", "P", "P", "P", "P", "P", "Al", "Al", "Al", "Al", "Al", "P", "P", "P", "P", "P", "In", "In", "In", "In", "In", "P", "P", "P", "P", "P", "Al", "Al", "Al", "Al", "Al", "P", "P", "P", "P", "P", "P", "Ta", "Ta", "Ta", "Ta", "Ta", "Ta", "Ta", "Ta", "B", "B", "B", "B", "B", "B", "B", "B", "B", "B", "B", "B", "B", "B", "B", "B", "Ta", "Ta", "Ta", "Ta", "Ta", "Ta", "Ta", "Ta", "Ta", "Ta", "Ta", "Ta", "Ta", "Ta", "Ta", "Ta", "B", "B", "B", "B", "B", "B", "B", "B", "B", "B", "B", "B", "B", "B", "B", "B", "Ta", "Ta", "Ta", "Ta", "Ta", "Ta", "Ta", "Ta"], "cartesian_positions_angstrom": [[-2.504, 5.524, -15.909], [-1.498, 2.514, -15.909], [-3.505, 8.532, -15.914], [3.514, 7.53, -15.913], [-0.494, 9.528, -15.887], [0.5, 6.534, -15.888], [-5.509, 4.514, -15.872], [1.505, 3.523, -15.873], [-3.499, 3.506, -15.115], [-0.504, 4.532, -15.115], [-2.495, 10.528, -15.111], [2.503, 5.534, -15.111], [-1.512, 7.529, -15.117], [1.521, 8.533, -15.115], [0.511, 1.522, -15.102], [-4.515, 6.516, -15.105], [-2.001, 4.02, -14.227], [-4.008, 10.037, -14.198], [-3.023, 7.019, -14.197], [0.004, 8.031, -14.183], [-0.983, 1.018, -14.197], [-6.012, 6.026, -14.143], [0.996, 5.064, -14.142], [-5.0, 2.973, -14.14], [-1.044, 6.03, -13.3], [-2.96, 2.009, -13.298], [-2.028, 8.99, -13.274], [-7.012, 4.024, -13.304], [-5.015, 8.026, -13.306], [2.036, 7.071, -13.275], [-3.993, 4.96, -13.264], [-0.014, 3.08, -13.26], [-4.007, 10.038, -12.123], [0.004, 8.031, -12.044], [-0.936, 1.045, -11.981], [-3.07, 6.989, -11.983], [-2.001, 4.019, -11.871], [1.478, 3.87, -11.306], [-5.479, 4.167, -11.306], [1.905, 6.114, -10.064], [-1.896, 9.939, -10.071], [-1.976, 2.147, -9.79], [-2.033, 5.888, -9.79], [-6.017, 6.022, -9.714], [-4.007, 10.032, -8.473], [0.016, 6.054, -8.297], [-0.013, 10.0, -8.297], [-0.006, 2.012, -8.192], [-4.004, 6.018, -8.191], [-4.032, 11.97, -7.031], [-3.989, 8.094, -7.029], [0.002, 8.027, -6.97], [0.019, 4.043, -6.965], [-4.029, 3.986, -6.965], [-6.048, 3.998, -5.698], [2.037, 4.027, -5.698], [2.01, 8.007, -5.691], [-2.005, 4.012, -5.69], [-2.007, 8.041, -5.691], [-2.006, 10.03, -4.14], [-6.018, 6.018, -4.14], [2.006, 6.018, -4.14], [-2.006, 2.006, -4.14], [-2.006, 6.018, -4.14], [0.0, 10.03, -2.588], [-4.012, 6.018, -2.588], [-4.012, 10.03, -2.588], [0.0, 2.006, -2.588], [0.0, 6.018, -2.588], [-4.012, 4.012, -1.294], [-4.012, 8.024, -1.294], [0.0, 0.0, -1.294], [0.0, 4.012, -1.294], [0.0, 8.024, -1.294], [-6.018, 4.012, 0.0], [2.006, 4.012, 0.0], [2.006, 8.024, 0.0], [-2.006, 4.012, 0.0], [-2.006, 8.024, 0.0], [-2.006, 10.03, 1.552], [-6.018, 6.018, 1.552], [2.006, 6.018, 1.552], [-2.006, 2.006, 1.552], [-2.006, 6.018, 1.552], [0.0, 10.03, 3.104], [-4.012, 6.018, 3.104], [-4.012, 10.03, 3.104], [0.0, 2.006, 3.104], [0.0, 6.018, 3.104], [-4.012, 4.012, 4.398], [-4.012, 8.024, 4.398], [0.0, 0.0, 4.398], [0.0, 4.012, 4.398], [0.0, 8.024, 4.398], [-6.038, 4.038, 5.692], [2.025, 3.978, 5.691], [2.032, 7.982, 5.706], [-2.006, 4.006, 5.681], [-2.032, 8.06, 5.706], [-2.117, 6.026, 7.209], [-1.898, 1.989, 7.216], [2.139, 5.955, 7.259], [-2.14, 10.084, 7.26], [-6.022, 6.014, 7.287], [-0.001, 5.955, 8.582], [-4.016, 2.055, 8.588], [-4.057, 6.033, 8.902], [0.042, 1.974, 8.912], [-4.013, 10.019, 9.025], [-0.006, 8.014, 9.735], [-0.159, 4.078, 10.006], [-3.859, 3.935, 10.01], [3.894, 8.032, 10.426], [-3.9, 7.986, 10.418], [-1.73, 7.486, 11.135], [1.722, 8.534, 11.129], [-2.007, 3.996, 11.659], [1.106, 5.117, 11.824], [-5.113, 2.878, 11.826], [-6.015, 6.002, 11.936], [-1.057, 5.99, 13.102], [-2.95, 2.0, 13.099], [-2.034, 8.965, 13.133], [2.038, 7.054, 13.127], [-0.013, 3.051, 13.128], [-3.999, 4.94, 13.124], [-5.036, 8.033, 13.142], [-6.997, 3.965, 13.141], [-4.011, 10.012, 13.966], [0.0, 8.007, 13.973], [-0.972, 1.014, 13.963], [-3.036, 6.977, 13.963], [0.991, 5.029, 14.011], [-5.0, 2.961, 14.013], [-6.017, 6.0, 13.991], [-2.004, 3.994, 14.083], [1.511, 8.525, 14.913], [-1.508, 7.49, 14.918], [2.512, 5.509, 14.957], [-2.511, 10.504, 14.96], [0.495, 1.498, 14.942], [-0.502, 4.5, 14.97], [-4.504, 6.49, 14.937], [-3.508, 3.489, 14.967], [-0.494, 9.502, 15.721], [0.494, 6.511, 15.722], [1.506, 3.502, 15.718], [-5.515, 4.485, 15.72], [3.514, 7.514, 15.718], [-3.51, 8.5, 15.721], [-1.498, 2.494, 15.737], [-2.51, 5.497, 15.736], [-0.496, 4.497, 17.561], [0.505, 1.49, 17.555], [-4.513, 6.5, 17.554], [-3.511, 3.493, 17.565], [1.506, 8.51, 17.559], [2.511, 5.5, 17.556], [-2.509, 10.513, 17.554], [-1.505, 7.503, 17.558], [-1.501, 2.492, 18.318], [3.513, 7.507, 18.308], [-5.518, 4.494, 18.308], [-0.502, 9.51, 18.313], [0.503, 6.503, 18.314], [1.508, 3.493, 18.306], [-3.509, 8.507, 18.31], [-2.506, 5.498, 18.316], [0.0, 2.99, 19.347], [-7.02, 3.993, 19.346], [-4.006, 5.0, 19.351], [-3.012, 1.987, 19.354], [2.004, 7.003, 19.349], [-5.01, 8.007, 19.346], [-2.007, 9.01, 19.35], [-1.0, 6.001, 19.352], [-1.001, 0.984, 20.102], [-4.011, 10.014, 20.1], [-5.015, 2.993, 20.106], [-0.003, 8.005, 20.108], [1.005, 4.995, 20.101], [-6.017, 6.002, 20.102], [-3.004, 7.006, 20.108], [-2.003, 3.994, 20.109]]}}], "notes_on_the_results": {"notes": ["in cell 1 the two interfaces together are rich in the semiconductor's anions, as the search could choose among a face's endings and add atoms; a real contact with fewer to draw on could have another barrier", "the search could add or remove atoms at the chemical potentials given, as if from a reservoir, and the interface energy includes what that gained; had the two crystals been their only source, with pure elements left over or the alloy's proportions shifted, the same cells would give 1.89 J/m², or less if those elements reacted in turn", "along (001) this ordered alloy is a stack of pure planes, and the search tried only three of each face's four endings, so which parent compound's layer meets the contact, and a surplus of up to a plane, may come from that limit or from only a slight preference"]}, "run_times": ["structure search with the learned potential PET-MAD, 3 runs (178 to 193 atoms): 754 to 1,196 s each on 16 vCPUs (AMD EPYC).", "r²SCAN relaxation in our DFT code (184 atoms): 248 s on 16 vCPUs (AMD EPYC).", "r²SCAN single point in our DFT code (184 atoms): 1,270 s on 16 vCPUs (AMD EPYC)."]}